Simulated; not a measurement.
{"formula": "PbTiO3", "space_group": "P4mm", "property": "relaxed structure and ground state", "method": {"name": "rVV10", "program": "VASP 6.6.1", "in_general": "The crystal is relaxed with density functional theory in VASP, a plane-wave PAW code, using rVV10, a nonlocal van der Waals functional, with spin. DFT starts from a learned potential's guess (PET-MAD or PET-OMat) where that lies near the starting structure, and from the starting structure too where the guess goes far. A few collinear magnetic orders are tried wherever a moment survives, and the relaxation keeps the starting symmetry unless such an order lowers it. All this is at 0 K, for perfectly ordered crystals, without zero-point energy, spin–orbit coupling or a Hubbard U. VASP gives the energies, forces and stresses, and our own optimiser moves the atoms and the cell, with the stress corrected for the finite cutoff.", "caveats": ["Spin–orbit coupling, which is left out, may narrow this gap. In our tests on 186 insulators with lead, pooled over methods from PBE and r²SCAN to hybrids and G₀W₀, it took 0.3 eV off the gap in the median, and up to 1.4."]}, "structure": {"cell": {"a": 3.885, "c": 4.51}, "sites": [["Pb", "1a", 0, 0, 0], ["Ti", "1b", 0.5, 0.5, 0.4583], ["O", "1b", 0.5, 0.5, 0.8507], ["O", "2c", 0.5, 0, 0.36]], "relaxed_in": "rVV10", "starting_structure": "a measured one from the Crystallography Open Database", "before_relaxation": {"space_group": "P4mm", "cell": {"a": 3.899, "c": 4.15}, "sites": [["Pb", "1a", 0, 0, 0], ["Ti", "1b", 0.5, 0.5, 0.4618], ["O", "1b", 0.5, 0.5, 0.887], ["O", "2c", 0.5, 0, 0.385]]}}, "values": {"volume_Å3_per_atom": 13.61, "density_g_per_cm3": 7.39, "formation_energy_eV_per_atom": -2.519, "band_gap_eV": 1.88, "least_direct_gap_eV": 2.75, "magnetic_order": "none"}, "measured": ["Measured at 298 K: a = 3.899 Å and c = 4.150 Å (Yoshiasa et al., Acta Crystallographica B, 2016; COD 2107521). The relaxed volume is 7.9% larger. In the measured cell, the relaxed fractional coordinates put every atom within 0.08 Å of its measured place."], "notes_on_the_results": {"notes": ["Relaxed PbTiO₃: space group P4mm, 5 atoms in the primitive cell, 13.61 Å³ per atom, 7.39 g/cm³", "Neighbours: Pb has 8 O (4 at 2.53 and 4 at 2.83 Å). Ti has 5 O (1 at 1.77 and 4 at 1.99 Å) [TiO₅ square pyramid]. O1 has 1 Ti at 1.77 Å and 4 Pb at 2.83 Å. O2 has 2 Ti at 1.99 Å (154° apart) and 2 Pb at 2.53 Å. The shortest Pb–Ti distance is 3.44 Å, Pb–Pb 3.88 Å and Ti–Ti 3.88 Å.", "Formation energy: −2.519 eV per atom, from fcc Pb (space group Fm-3m), hcp Ti (space group P6_3/mmc) and O₂ molecules.", "Magnetism: no moments survive from a start with parallel spins.", "Band gap (rVV10): 1.88 eV, indirect, from X to Z. The least direct gap is 2.75 eV, at a point near k = (0.07, 0.02, 0.5). Spin–orbit coupling, which is left out, may narrow this gap. In our tests on 186 insulators with lead, pooled over methods from PBE and r²SCAN to hybrids and G₀W₀, it took 0.3 eV off the gap in the median, and up to 1.4. Here k is in the reciprocal axes of the conventional cell."]}, "run_times": {"this_calculation": ["VASP, rVV10 single point (5 atoms, 64 k-points, spin-polarised, light settings): 26 s on 16 vCPUs (Intel Xeon).", "The learned potential PET-OMat, finite-difference Hessian to precondition DFT's relaxation, 3 runs (5 atoms): 8 to 9 s each on 4 vCPUs (AMD EPYC), summing to 26 s.", "VASP, rVV10 relaxation, 3 runs (5 atoms): from 59 s (64 k-points, 4 steps) to 1.7 min (288 k-points, 3 steps) on 16 vCPUs (AMD EPYC), summing to 3.7 min.", "VASP, rVV10 single point with band energies (5 atoms, 150 k-points, bands at 118 k-points): 55 s on 16 vCPUs (AMD EPYC).", "Together these used 83 vCPU-minutes."]}}